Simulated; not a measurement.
{"series": "Guests making the same hops into vacancies of amorphous TaC, in which only the guest changes", "guest": "La", "host": "amorphous TaC", "what": "One La atom on a site of Ta, hopping into a vacancy of that site's element beside it. A real glass needn't diffuse by vacancies, which can close up, above all when it's warm.", "method": "Plane-wave PAW DFT in our DFT code, in neutral cells at the host's own lattice, with a Gaussian smearing of 0.1 eV and no vibrational terms. r²SCAN relaxed the atoms to about 0.025 eV/Å, and ran climbing-image elastic bands to 0.06, at the one k-point (¼, ¼, ¼) and without the program's default test that a top has only one unstable direction. Its energies are single points with a search for lower electronic states, on a shifted 2×2×2 mesh, with a smooth cutoff centred on 510 eV, and are extrapolated to no smearing. PBEsol and RPBE have the same structures, scaled to the host's volume in that functional, with no relaxation or search of their own, so a very low barrier can come out negative. They start from r²SCAN's state, or for a foreign guest from V to Ni afresh, with a moment on it.", "search": "The learned potential PET-MAD-S 1.6 tried 24 random vacancies, each with up to three of its nearest like atoms. 20 stayed open at both ends of a hop with a barrier, and each took its easiest such hop. r²SCAN ran 12 of them for the host's own atom, and these are among those that it confirmed. So they aren't a fair sample of all its sites, and probably favour that atom over a guest. A guest starts from that atom's band. The potential also relaxed three bowed paths for it, and r²SCAN ran the lowest that went another way, if that was about as low. Other neighbours' hops, and the vacancy's way back round the guest, weren't tried.", "definitions": "The substitution energy is that of exchanging a host atom for the guest, with both elements as reservoirs. It and the binding count from any lower state to which the host relaxed once its atom was put back (host_settled_by_eV). A vacancy's formation energy is against its own element too. The binding is positive where the guest makes the vacancy cheaper to form. The barrier is the path's top over its start. The activation over the host's own atom is the guest's barrier, less that atom's on the same hop and less the binding. An element's reference is its crystal, relaxed in each functional: double hexagonal close-packed La; body-centred cubic Ta. A rate is (kT/h) exp(−barrier/kT), with that prefactor assumed, for a guest that is already at the start. It ignores the hop back, and so is no rate of diffusion. Neighbours lie within 0.45 Å of the sum of the two covalent radii. Charges and volumes are Bader's, and are null where the program warned of unstable basins at or beside the guest, and for Be, whose charges proved erratic. Moments are Hirshfeld's, and in a host that is otherwise no magnet a small one on the cell alone may be an artefact. atoms_near lists those within 3.6 Å of the guest, by their x, y and z from it in Å. band is at the one k-point, and gives each image's distance of the guest from its start in Å, and its energy in eV. Of the other bands, an unfinished one was usually stopped as too high, so its top is no saddle, and one to no well ends under 0.05 eV below its top. band's_warnings are the program's own codes. estimated_change_at_a_relaxed_volume_eV comes from the pressures and the bulk modulus, and isn't included in any value.", "lab_check": "This sort of host hasn't been checked. In metallic glasses, changes between guests in the main method's mean activation over the host's own atom missed those in measured activation energies of diffusion by 105% of their size.", "known_errors": "Sites differ, and one guest's barriers in one host scatter by a median 60% of their mean. A missed path leaves a barrier too high. Twice as many bowed paths from another seed moved 48 barriers by a mean of 0.000 eV (0.0% of their mean size). Going from the one k-point to the mesh moved 1309 barriers of voids and vacancies by a mean of 0.05 eV (5% of their mean size), and a 3×3×3 mesh then moved 16 voids' barriers by a mean of 0.02 eV (1% of their mean size). VASP's r²SCAN, on the same structures, differed from 23 barriers by a mean of 0.005 eV (0.5% of their mean size). The test of a top's order left 13 voids' barriers unchanged, 12 of them in metallic glasses. Three more, in trial cells of nitrides, gave no comparison, as the repeat found a lower start. No larger cell was tried.", "the_host": {"cells": "3 periodic cells with no surface, chosen from four or five for a low energy and no strong Bragg peak, though so small a cell can be partly ordered or demixed. Learned potentials quenched them from the melt (NEP89, under 1 GPa, at about 800 K/ps; PET-MAD-S 1.6 at about 400 K/ps). The learned PET-MAD-S 1.6 annealed each briefly and kept whichever of 440 or more local disturbances, swaps of unlike atoms among them, lowered it, and r²SCAN relaxed it to about zero stress. Such a glass can still settle further, and a deposited film can be more porous, less pure or crystalline.", "atoms_in_a_cell": {"C": 56, "Ta": 56}, "in_r²SCAN_without_spin": {"density_g_cm3": 13.17, "one_cell's_rough_bulk_modulus_GPa": 240, "states_at_the_Fermi_level_per_eV_and_atom": 0.29, "mean_Bader_charges_e": {"C": -1.66, "Ta": 1.66}}}, "over_the_hops": {"on_Ta_sites": {"substitution_energy_eV": {"count": 4, "mean": {"r²SCAN": 1.64, "PBEsol": 1.61, "RPBE": 1.53}, "r²SCAN's_range": [1.08, 1.98], "r²SCAN's_standard_error": 0.2, "methods'_agreement_beyond_0.05_eV": {"on_each_member's_sign": {"agree": 4, "disagree": 0}, "on_each_pair's_order": {"agree": 6, "disagree": 0}}}, "binding_to_the_vacancy_eV": {"count": 3, "mean": {"r²SCAN": 2.04, "PBEsol": 1.9, "RPBE": 1.82}, "r²SCAN's_range": [1.43, 2.51], "r²SCAN's_standard_error": 0.32, "methods'_agreement_beyond_0.05_eV": {"on_each_member's_sign": {"agree": 3, "disagree": 0}, "on_each_pair's_order": {"agree": 3, "disagree": 0}}}, "barrier_eV": {"count": 1, "mean": {"r²SCAN": 0.64, "PBEsol": 0.62, "RPBE": 0.68}, "methods'_agreement_beyond_0.05_eV": {"on_each_member's_sign": {"agree": 1, "disagree": 0}}}, "activation_over_the_host's_own_atom_eV": {"count": 1, "mean": {"r²SCAN": -2.56, "PBEsol": -2.68, "RPBE": -2.28}, "methods'_agreement_beyond_0.05_eV": {"on_each_member's_sign": {"agree": 1, "disagree": 0}}}}}, "hops": [{"hop": 1, "cell": 1, "between_sites_of": "Ta", "no_barrier": "From both sites the guest relaxed to within 1 Å of one place, so it makes no hop between them.", "substitution_energy_eV": {"r²SCAN": 1.68, "PBEsol": 1.64, "RPBE": 1.57}, "binding_to_the_vacancy_eV": {"r²SCAN": 2.2, "PBEsol": 2.12, "RPBE": 1.98}, "barrier_of_the_host's_own_atom_eV": {"r²SCAN": 0.95, "PBEsol": 1.05, "RPBE": 0.99}, "in_r²SCAN": {"with_no_vacancy": {"distance_from_the_site_Å": 0.4, "neighbours": {"C": {"count": 5, "shortest_Å": 2.44, "mean_Å": 2.57}, "Ta": {"count": 14, "shortest_Å": 2.98, "mean_Å": 3.45}}, "charge_e": 1.34, "volume_Å³": 18.4, "moment_μB": 0.0}, "at_the_start": {"neighbours": {"C": {"count": 5, "shortest_Å": 2.22, "mean_Å": 2.67}, "Ta": {"count": 13, "shortest_Å": 3.19, "mean_Å": 3.55}}, "charge_e": 1.57, "volume_Å³": 20.0, "moment_μB": 0.0}}}, {"hop": 2, "cell": 2, "between_sites_of": "Ta", "no_barrier": "The guest hardly rests at its start, as its path rises by under 0.05 eV, on the band or in the single points.", "no_binding": "The pair falls from its start with hardly any barrier, so that is no resting place.", "substitution_energy_eV": {"r²SCAN": 1.98, "PBEsol": 2.04, "RPBE": 1.92}, "barrier_of_the_host's_own_atom_eV": {"r²SCAN": 1.48, "PBEsol": 1.48, "RPBE": 1.42}, "vacancy's_formation_energy_with_no_guest_eV": {"r²SCAN": 2.58, "PBEsol": 2.63, "RPBE": 2.32}, "in_r²SCAN": {"with_no_vacancy": {"distance_from_the_site_Å": 0.4, "neighbours": {"C": {"count": 7, "shortest_Å": 2.38, "mean_Å": 2.61}, "Ta": {"count": 11, "shortest_Å": 2.99, "mean_Å": 3.28}}, "charge_e": 1.38, "volume_Å³": 17.2, "moment_μB": 0.0}, "at_the_start": {"neighbours": {"C": {"count": 8, "shortest_Å": 2.34, "mean_Å": 2.72}, "Ta": {"count": 11, "shortest_Å": 3.08, "mean_Å": 3.37}}, "charge_e": 1.47, "volume_Å³": 17.5, "moment_μB": 0.0, "atoms_near": "C -1.03 2.09 0.23; C -0.78 -2.40 -0.35; C 2.02 1.10 1.12; C 0.50 -1.00 2.30; C 1.28 0.56 -2.18; C -1.81 -0.35 -2.22; C 0.68 1.81 -2.40; Ta -0.98 -2.34 1.75; Ta -0.25 -1.93 -2.43; Ta 0.58 2.55 1.75; Ta -2.59 1.42 -1.16; Ta 2.60 -0.92 1.59; C -2.60 -1.06 1.56; Ta 2.39 2.01 -0.85; Ta -2.85 -1.46 -0.56; Ta 1.34 -3.10 -0.08; Ta 2.85 -0.75 -2.01"}}}, {"hop": 3, "cell": 2, "between_sites_of": "Ta", "no_barrier": "From both sites the guest relaxed to within 1 Å of one place, so it makes no hop between them.", "substitution_energy_eV": {"r²SCAN": 1.82, "PBEsol": 1.76, "RPBE": 1.7}, "binding_to_the_vacancy_eV": {"r²SCAN": 2.51, "PBEsol": 2.25, "RPBE": 2.23}, "barrier_of_the_host's_own_atom_eV": {"r²SCAN": 1.49, "PBEsol": 1.47, "RPBE": 1.4}, "vacancy's_formation_energy_with_no_guest_eV": {"PBEsol": 3.8, "RPBE": 3.34}, "in_r²SCAN": {"with_no_vacancy": {"distance_from_the_site_Å": 0.4, "neighbours": {"C": {"count": 7, "shortest_Å": 2.43, "mean_Å": 2.67}, "Ta": {"count": 13, "shortest_Å": 2.89, "mean_Å": 3.47}}, "charge_e": 1.48, "volume_Å³": 17.7, "moment_μB": 0.0}, "at_the_start": {"neighbours": {"C": {"count": 8, "shortest_Å": 2.28, "mean_Å": 2.76}, "Ta": {"count": 14, "shortest_Å": 3.03, "mean_Å": 3.7}}, "charge_e": 1.75, "volume_Å³": 19.0, "moment_μB": 0.0, "atoms_near": "C 0.86 -2.06 0.48; C -1.37 1.28 -1.79; C 0.73 1.07 2.37; C 1.95 1.38 -1.30; C -2.05 1.35 1.29; C -1.90 -1.44 1.53; C -1.40 -2.16 -1.43; Ta 0.23 2.63 -1.50; C 1.22 -0.02 3.04; Ta -2.70 -0.53 -1.98; Ta -1.52 0.16 3.05; Ta 0.24 -3.45 -0.73; Ta -0.46 2.90 1.98; Ta -0.06 -2.77 2.28"}}}, {"hop": 4, "cell": 3, "between_sites_of": "Ta", "barrier_eV": {"r²SCAN": 0.64, "PBEsol": 0.62, "RPBE": 0.68}, "end_over_start_eV": {"r²SCAN": -0.42, "PBEsol": -0.43, "RPBE": -0.41}, "substitution_energy_eV": {"r²SCAN": 1.08, "PBEsol": 1.0, "RPBE": 0.94}, "binding_to_the_vacancy_eV": {"r²SCAN": 1.43, "PBEsol": 1.34, "RPBE": 1.24}, "activation_over_the_host's_own_atom_eV": {"r²SCAN": -2.56, "PBEsol": -2.68, "RPBE": -2.28}, "barrier_of_the_host's_own_atom_eV": {"r²SCAN": 1.77, "PBEsol": 1.96, "RPBE": 1.72}, "vacancy's_formation_energy_with_no_guest_eV": {"r²SCAN": 3.44, "PBEsol": 4.07, "RPBE": 3.24}, "log10_of_the_hop's_rate_per_s": {"100 °C": {"r²SCAN": 4.3, "PBEsol": 4.5, "RPBE": 3.7, "spread": 0.8}, "400 °C": {"r²SCAN": 8.4, "PBEsol": 8.5, "RPBE": 8.1, "spread": 0.4}}, "in_r²SCAN": {"with_no_vacancy": {"distance_from_the_site_Å": 0.2, "neighbours": {"C": {"count": 5, "shortest_Å": 2.49, "mean_Å": 2.59}, "Ta": {"count": 13, "shortest_Å": 3.15, "mean_Å": 3.37}}, "charge_e": 1.36, "volume_Å³": 18.5, "moment_μB": 0.0}, "at_the_start": {"neighbours": {"C": {"count": 5, "shortest_Å": 2.57, "mean_Å": 2.69}, "Ta": {"count": 12, "shortest_Å": 3.22, "mean_Å": 3.47}}, "charge_e": 1.45, "volume_Å³": 20.3, "moment_μB": 0.0, "atoms_near": "C 0.55 -1.36 -2.12; C -2.39 -0.15 0.93; C 2.04 1.39 1.16; C -1.13 2.50 0.48; C 1.25 1.62 -1.91; Ta -0.93 -0.12 -3.08; Ta -2.88 1.41 -0.46; Ta 1.34 -2.27 1.96; Ta -1.69 -0.98 2.65; Ta 2.27 -0.17 -2.42; Ta 1.33 0.67 3.00; C 0.31 -3.41 0.38; C 0.37 1.60 -3.04; C -2.80 -0.31 -2.11; Ta -0.16 3.22 -1.44; Ta 1.67 -2.90 -1.14"}, "at_the_top": {"neighbours": {"C": {"count": 4, "shortest_Å": 2.49, "mean_Å": 2.66}, "Ta": {"count": 13, "shortest_Å": 3.01, "mean_Å": 3.64}}, "charge_e": 1.51, "volume_Å³": 21.2, "moment_μB": 0.0, "atoms_near": "C 1.41 -0.51 -2.00; C -2.15 0.59 1.18; C -1.90 0.59 -1.93; C 1.12 -2.57 0.55; Ta -0.86 -0.14 2.88; Ta -0.06 0.76 -2.98; Ta -2.17 2.32 -0.28; C -0.31 3.22 0.61; Ta 2.15 -1.44 2.14; Ta 2.51 -2.04 -0.96"}, "moving_most_across_the_top": "the guest", "at_the_end": {"neighbours": {"C": {"count": 6, "shortest_Å": 2.4, "mean_Å": 2.59}, "Ta": {"count": 12, "shortest_Å": 3.17, "mean_Å": 3.42}}, "charge_e": 1.56, "volume_Å³": 18.5, "moment_μB": 0.0}, "jump_Å": 2.34, "neighbours_left_behind": 10, "other_atoms_that_moved_over_1_Å": [], "band": [[0.0, 0.0], [0.4, 0.25], [1.2, 0.64], [1.8, 0.29], [2.2, -0.24], [2.3, -0.41], [2.3, -0.49], [2.3, -0.44]], "band's_warnings": ["neb_end_point"], "moved_with_spin": false, "rise_in_the_cell's_pressure_from_start_to_top_GPa": -0.24, "estimated_change_at_a_relaxed_volume_eV": {"barrier": 0.02}}}], "run_times": ["r²SCAN relaxations and elastic bands in our DFT code, for a hop into a vacancy, 4 runs (111 atoms): 25 to 54 s each on one H200.", "searches for lower electronic states, and single points in r²SCAN, PBEsol and RPBE, in our DFT code, 6 runs (111 to 112 atoms): 33 to 118 s each on one H200.", "a search for paths on the learned potential PET-MAD-S 1.6, 4 runs (111 atoms): 101 to 943 s each on 4 vCPUs (AMD EPYC).", "r²SCAN relaxations and elastic bands in our DFT code, for a hop into a vacancy, 4 runs (111 atoms): 20 to 44 s each on one H100.", "searches for lower electronic states, and single points in r²SCAN, PBEsol and RPBE, in our DFT code, 9 runs (111 to 112 atoms): 33 to 113 s each on one H100.", "r²SCAN relaxations in our DFT code, of a guest on the host's site, 4 runs (112 atoms): 350 to 899 s each on 8 vCPUs (AMD EPYC, Intel Xeon).", "r²SCAN relaxation of an element's crystal in our DFT code, 2 runs (1 to 4 atoms): 11 to 338 s each on 8 vCPUs (AMD EPYC).", "PBEsol relaxation of an element's crystal in our DFT code, 2 runs (1 to 4 atoms): 8 to 19 s each on 8 vCPUs (AMD EPYC).", "RPBE relaxation of an element's crystal in our DFT code, 2 runs (1 to 4 atoms): 9 to 20 s each on 8 vCPUs (AMD EPYC)."]}